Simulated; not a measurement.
{"formula": "TlCrHfSe4", "space_group": "P2/m", "property": "effective masses", "method": {"name": "r²SCAN+rVV10 without spin–orbit coupling or phonons, as the bare bands' conductivity masses, averaged over each edge's carriers at 300 K", "program": "The DFT code and BoltzTraP2 26.3.1", "known_error": "We have no test on magnets, whose masses depend strongly on the functional."}, "notes": ["A carrier's mass is the harmonic mean over directions.", "The distance to the next band is the least at one k-point, among the states within 0.1 eV of the edge.", "Spin–orbit coupling on its heavy atoms can change the masses markedly.", "The moments are held in their order, which a real crystal may have lost at 300 K. Another order, even of nearly the same energy, can halve or double a heavy mass.", "The remaining notes are on the crystal's structure and ground state.", "Without a U, the gap in r²SCAN+rVV10 of a compound with moments on an open d shell can be several times too narrow.", "With spin–orbit coupling a gap in r²SCAN+rVV10 is usually too narrow, so it needn't be nearer the real one than the gap without.", "r²SCAN+rVV10 can choose the wrong magnetic order, or give one to a crystal that really has none."], "values": {"electron_mass_mₑ": 0.39, "electron_masses_by_direction_mₑ": {"along [10−1]": 0.26, "along b": 0.26, "at 12° from [101]": 33}, "electron_density_of_states_mass_mₑ": 0.87, "effective_density_of_conduction_states_at_300_K_per_cm3": 2e+19, "distance_to_the_next_conduction_band_of_its_spin_eV": 0.08, "hole_mass_mₑ": 0.5, "hole_masses_by_direction_mₑ": {"at 3° from a": 0.23, "along b": 0.63, "at 3° from the normal to the ab plane": 8.3}, "hole_density_of_states_mass_mₑ": 0.93, "effective_density_of_valence_states_at_300_K_per_cm3": 2.3e+19, "distance_to_the_next_valence_band_of_its_spin_eV": 0.07}, "structure": {"cell": {"a": 6.386, "b": 3.762, "c": 7.9, "beta": 91.41}, "sites": [["Tl", "1a", 0, 0, 0], ["Cr", "1c", 0, 0, 0.5], ["Hf", "1h", 0.5, 0.5, 0.5], ["Se", "2m", 0.3337, 0, 0.693], ["Se", "2n", 0.1481, 0.5, 0.3166]], "relaxed_in": "r²SCAN+rVV10", "starting_structure": "a calculated one, made by putting other elements into a structure from the Materials Project or the Crystallography Open Database and relaxing it with the learned potential PET-OMat"}, "ground_state": {"method": "r²SCAN+rVV10", "program": "dft", "energy_above_hull_meV_per_atom": 17, "magnetic_order": "antiferromagnetic"}, "notes_on_the_results": {"notes": ["The magnetic cell is twice as large as the crystal's primitive cell. That folds the bands, so the next band can be the same one, brought from another wavevector."]}, "run_times": {"this_property": ["r²SCAN+rVV10 single point with band energies, 6 runs (14 atoms, 100 k-points, spin-polarised): from 21 s (bands at 44 k-points) to 3.2 min (bands at 320 k-points) on 16 vCPUs, summing to 7.4 min.", "BoltzTraP2, band interpolation and Boltzmann transport (14 atoms, 10 bands, 792 irreducible k-points): 34 s on 4 vCPUs (Intel Xeon).", "Together these used 2.0 vCPU-hours."]}}